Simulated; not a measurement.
{"formula": "Na3BO3", "space_group": "P2_1/c", "property": "Seebeck coefficient against doping and temperature", "of": {"carriers": "holes"}, "method": {"name": "Boltzmann equation at a constant relaxation time, on r²SCAN's bands with spin–orbit coupling", "program": "The DFT code and BoltzTraP2 26.3.1", "known_error": "In our only tests with gaps over 1 eV in r²SCAN, on three oxides and TiCoSb, whose gaps reach 2.2 eV, it fell short of all 14 measured coefficients, typically by a third."}, "notes": ["BoltzTraP2 interpolated the bands from 120 k-points that symmetry leaves distinct, and misses further points near the edges by about 1 meV.", "Each mass is that of one parabolic band with as many holes and the same conductivity or Seebeck coefficient.", "The values without an axis are for grains of all orientations side by side. In so low a symmetry the axes are the conductivity's principal ones, which are found anew at each doping and temperature.", "While one sign of carrier conducts, the coefficient depends on how the relaxation time changes with energy, and not on its length. The second set of values has scattering in proportion to the density of states, which in doped crystals missed measurements by more, nearly always falling short, and sometimes had the wrong sign.", "Doping only moves the Fermi level in the static crystal's bands, which is crude at 10²¹ per cm³. Phonon drag and polarons are left out, and whether the crystal can be so doped or so heated isn't calculated.", "The remaining notes are on the crystal's structure and ground state.", "The gap in r²SCAN is typically 20 to 30% too narrow, by our tests."], "caution": "Some of these results are doubtful; see the notes after them.", "values": {"net_doping_per_cm3": [1e+18, 1e+19, 1e+20, 1e+21], "seebeck_coefficient_microvolt_per_K": {"300 K": [768, 570, 372, 180], "600 K": [838, 640, 442, 244], "900 K": [861, 662, 464, 265]}, "seebeck_coefficient_with_scattering_by_density_of_states_microvolt_per_K": {"300 K": [722, 523, 326, 136], "600 K": [815, 617, 419, 225], "900 K": [852, 654, 456, 258]}, "seebeck_coefficient_by_axis_microvolt_per_K": {"best conducting": {"300 K": [760, 561, 364, 173], "600 K": [839, 641, 443, 247], "900 K": [865, 667, 468, 270]}, "second": {"300 K": [799, 600, 402, 204], "600 K": [846, 648, 449, 249], "900 K": [860, 661, 462, 262]}, "third": {"300 K": [775, 576, 378, 184], "600 K": [823, 624, 426, 226], "900 K": [840, 642, 443, 242]}}, "conductivity_over_relaxation_time_1e18_per_ohm_m_s": {"300 K": [0.0024, 0.024, 0.24, 2.1], "600 K": [0.0014, 0.014, 0.14, 1.3], "900 K": [0.001, 0.01, 0.1, 0.95]}, "conductivity_over_relaxation_time_by_axis_1e18_per_ohm_m_s": {"best conducting": {"300 K": [0.005, 0.05, 0.49, 4.2], "600 K": [0.0027, 0.027, 0.27, 2.5], "900 K": [0.002, 0.02, 0.2, 1.9]}, "second": {"300 K": [0.0012, 0.012, 0.12, 1.2], "600 K": [0.00082, 0.0082, 0.082, 0.77], "900 K": [0.0006, 0.006, 0.06, 0.57]}, "third": {"300 K": [0.0011, 0.011, 0.11, 0.95], "600 K": [0.00059, 0.0059, 0.058, 0.54], "900 K": [0.00039, 0.0039, 0.038, 0.36]}}, "fermi_level_below_the_valence_band_top_eV": {"300 K": [-0.18, -0.12, -0.06, 0.01], "600 K": [-0.42, -0.3, -0.18, -0.06], "900 K": [-0.67, -0.49, -0.31, -0.13]}, "conductivity_mass_in_electron_masses": {"300 K": [12, 12, 12, 13], "600 K": [20, 20, 20, 22], "900 K": [28, 28, 28, 30]}, "seebeck_mass_in_electron_masses": {"300 K": [8.4, 8.4, 8.4, 8.1], "600 K": [7.2, 7.2, 7.2, 7.0], "900 K": [5.7, 5.7, 5.7, 5.5]}, "highest_power_factor_over_relaxation_time_1e10_W_per_m_K2_s": {"300 K": 6.8, "600 K": 7.7, "900 K": 6.7}, "doping_at_that_power_factor_per_cm3": {"300 K": 1e+21, "600 K": 1e+21, "900 K": 1e+21}, "seebeck_coefficient_at_that_power_factor_microvolt_per_K": {"300 K": 183, "600 K": 244, "900 K": 265}, "gap_of_these_bands_eV": 3.73}, "structure": {"cell": {"a": 5.661, "b": 7.408, "c": 9.535, "beta": 123.45}, "sites": [["Na", "4e", 0.0471, 0.1503, 0.4292], ["Na", "4e", 0.2073, 0.5266, 0.4543], ["Na", "4e", 0.4019, 0.2197, 0.2763], ["B", "4e", 0.2795, 0.6608, 0.8461], ["O", "4e", 0.0589, 0.6484, 0.8702], ["O", "4e", 0.2521, 0.5828, 0.7058], ["O", "4e", 0.4853, 0.2331, 0.0473]], "relaxed_in": "r²SCAN", "starting_structure": "a measured one from the Crystallography Open Database"}, "ground_state": {"method": "r²SCAN", "program": "dft", "energy_above_hull_meV_per_atom": 0, "magnetic_order": "none"}, "notes_on_the_results": {"notes": ["The holes are so heavy that they may hop rather than move in bands, which the calculation assumes.", "The bands have a gap of 3.73 eV, against a gap of 3.73 eV without spin–orbit coupling.", "Within 0.3 eV of their top, the valence bands have maxima at the zone-boundary point k = (0.5, 0, 0) (one valley), at the zone-boundary point k = (0.5, 0.5, 0) (one valley, 0.04 eV lower), at the zone-boundary point k = (0.5, 0, −0.5) (one valley, 0.10 eV lower) and at the zone-boundary point k = (0.5, 0.5, −0.5) (one valley, 0.11 eV lower). Here k is in the reciprocal axes of the conventional cell. Valleys with a barrier of under 15 meV between them count as one.", "The highest power factor is sought among the dopings of 10¹⁷ to 10²¹ per cm³ that give the coefficient the carriers' own sign, and leave the Fermi level within 0.5 eV of the gap. At 600 and 900 K it is still rising at one of those limits."]}, "run_times": {"this_property": ["r²SCAN+SOC single point with band energies, 3 runs (28 atoms, 36 k-points): from 35 s (bands at 40 k-points) to 93 s (bands at 80 k-points) on 16 vCPUs, summing to 2.7 min.", "BoltzTraP2, band interpolation and Boltzmann transport (28 atoms, 14 bands, 120 irreducible k-points): 6 s on 4 vCPUs (AMD EPYC).", "BoltzTraP2, band interpolation and search for valleys (28 atoms, 14 bands, 120 irreducible k-points): 3 s on 4 vCPUs (AMD EPYC).", "Together these used 44 vCPU-minutes."]}}